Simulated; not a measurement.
{"property": "core-level binding energies and their shifts (XPS)", "surface": "bare amorphous InGaZnO₄", "species": "SiMe3Cl (chlorotrimethylsilane), after a reaction on the surface. It is split into C3H9Si (bonded to the surface's O) and Cl (bonded to the surface's Zn). Within the adsorbate 1 Si–Cl bond opened.", "structure_from": "r²SCAN+rVV10 in our DFT code relaxed it, after a search with a learned potential. That search was for the whole adsorbate and met this product on the way, so other products may lie lower, and the barrier to it wasn't calculated. In that functional it lies at -2.76 eV from the clean slab and the free adsorbate.", "series": ["Core levels of the products of the adsorption of trimethylsilyl compounds, Me3SiX, on bare amorphous InGaZnO₄, changing the group X", "Core levels of the products of the adsorption of the methylchlorosilanes on bare amorphous InGaZnO₄, changing the number of Cl"], "slab": "The slab was cut from a glass that the learned potential PET-MAD-S 1.6 quenched from the melt, and that r²SCAN+rVV10 relaxed to zero stress. Its lower part is held, and carries three split water molecules. That potential placed the water, and annealed the slab, and r²SCAN+rVV10 then chose among several forms. Here its cell has 51 O, 12 Zn, 12 In, 12 Ga, 15 H, Si, 3 C and Cl in all, on 1.16 nm², which makes 0.86 of the added species per nm². This is one patch of 1.2 nm² of one glass, whose sites differ from each other and from other patches'.", "definition": "A binding energy is the energy that takes one electron out of that atom's core shell, with the other electrons relaxed and the nuclei held, as in the main line of an X-ray photoelectron spectrum (XPS). It counts from the clean face's vacuum level, with the substrate's own lines held where they are on the clean face, as spectra are aligned in practice. A measured spectrum counts from the sample's Fermi level, and so lies several eV lower, so it's the distances between the lines here, the substrate's included, that compare with one. A shift is this line less the other, so that a positive one is a higher binding energy. Its initial-state part is the change in the depth of the shell's Kohn–Sham level without a hole, and its final-state part is the rest, which is negative where the hole is better screened. Satellites, multiplets and vibrations are left out.", "method": "Plane-wave PAW DFT in VASP 6.6.1, in r²SCAN, HSE06 and PBEsol, all on that one structure, with a cutoff of 450 eV, real-space projectors, Gaussian smearing of 0.05 eV, the Γ point, and the Coulomb kernel cut off across the vacuum. The PAW files are O, Zn, In_d, Ga_d, H, Si_GW, C and Cl_GW. Each energy is the difference of two self-consistent total energies, with and without the hole (ΔSCF). The hole is spherical and has no spin, and the rest of the core is frozen. The runs have no spin. The electron leaves the slab. Our own classical correction turns the thin slab, with a hole in every cell, into a thick solid with one hole. It treats the hole as a charge in a layered dielectric (after Komsa and Pasquarello, Phys. Rev. Lett. 110, 095505, 2013), whose permittivity is the slab's own answer to a field in r²SCAN. With a hole the bands' fillings are held, with few or no empty bands, so VASP's warnings of too few bands and of their order are expected. The energy is minimised until a step gains under 3 meV, or for at most 16 steps (twice, if those still gain over 30), in PBEsol from the ground state's orbitals, and then in each other functional from the last one's. That aims at the state which grows out of the ground state, though where the hole pulls an empty level down, electrons can drift into it. Charges are Bader's, from critic2, and count the hole's own. They're only a rough guide to a shift, since a hole makes its atom's basin swell, and the border between two atoms of one element moves easily. So a species' gain of Bader electrons overstates what the hole draws from the slab, most of all where its atom is bonded to the surface. A bond here is a distance within about 0.4 Å of the sum of two covalent radii. For H that is 0.3 Å, so a line's fragment may be named without an H that bridges to the surface.", "scale": "The calculation gives only differences, so each functional is made to match one measured line of each element, which no shift depends on: Si 2p3/2 at 107.1 eV in SiH4 gas (our estimate from the 107.3 eV that Ozaki et al., 2016 give for Si 2p, which we take for the doublet's centre); Cl 2p3/2 at 207.39 eV in HCl gas (as given by Beach, 1985); C 1s at 290.84 eV in CH4 gas (as given by Wang and Chong, 2025); Zn 2p3/2 at 1021.8 eV from the Fermi level in zinc (as given by the X-Ray Data Booklet), with HSE06 made to match r²SCAN on ZnMe2 gas instead; O 1s at 539.9 eV in H2O gas (as given by Ozaki et al., 2016); Ga 2p3/2 at 1116.4 eV from the Fermi level in gallium (as given by the X-Ray Data Booklet), with HSE06 made to match r²SCAN on GaMe3 gas instead; In 3d5/2 at 443.9 eV from the Fermi level in indium (as given by the X-Ray Data Booklet), with HSE06 made to match r²SCAN on InMe3 gas instead. ", "known_errors": "Our lab check was on OH, water and small molecules on oxides, half of them on TiO₂. r²SCAN missed 14 measured shifts between two lines of one element in one sample by 0.30 eV on average, or 11% of their mean size (HSE06 by 0.31 eV and PBEsol by 0.29 eV), and by 1.1 at most, and had the right sign in 14 of the 14 of 0.2 eV or more. It missed 4 distances between lines of unlike elements by 0.34 eV on average, or 0.16% (HSE06 by 0.26 eV and PBEsol by 0.53 eV), and by 0.5 at most. That met our own marks. It had no case like this one, with such a species on this sort of substrate, so these values' errors may be larger. The scale of Zn, Ga and In is set in a metallic crystal, and carries over to other materials less well. On such scales r²SCAN's binding energies of gases were off from measurements by -0.1 to +0.1 eV for Sn, -1.2 to -0.3 eV for Ti, -1.1 to -0.3 eV for Cr, +0.3 to +0.4 eV for Fe and +0.2 to +0.9 eV for Co (at most 0.3%), and no other element was tested. A distance between such a line and another element's has that error too, and shifts between like compounds should be surer. On the molecules by which we chose the PAW files, r²SCAN's shifts differed on average from those of all-electron PySCF, whose whole core relaxes, by 0.18 eV for Si (7%; 6 molecules; 0.11 eV in the final-state part alone), 0.09 eV for Cl (3%; 7 molecules; 0.03 eV in the final-state part alone), 0.05 eV for C (1%; 10 molecules; 0.03 eV in the final-state part alone), 0.14 eV for Zn (6%; 3 molecules; 0.29 eV in the final-state part alone), 0.03 eV for O (2%; 8 molecules; 0.05 eV in the final-state part alone), 0.04 eV for Ga (2%; 4 molecules; 0.29 eV in the final-state part alone) and 0.04 eV for In (2%; 3 molecules; 0.08 eV in the final-state part alone). In tests on a few insulators and semiconductors, a line moved by 0.03 eV on average and 0.16 at most with the holes twice as far apart, at the same coverage (21 holes, in PBEsol); by 0.03 eV on average and 0.10 at most with a thicker slab (9 holes, in PBEsol); by 0.01 eV on average and 0.08 at most with a finer k-mesh (15 holes, in PBEsol); by 0.03 eV on average and 0.13 at most with a cutoff of 600 eV and exact projectors (9 holes, in r²SCAN). Between our thin slabs of one compound, the distance of the substrate's own lines from each other varies by up to about 0.4 eV (0.7 in SrTiO₃). No shift of a surface species from a free molecule was checked against measurements, and such a one also has the error of the face's vacuum level. The lines are for this coverage, and include the field of the species in the other cells. In three PBEsol tests outside metals, a quarter of the coverage moved a line by 0.14 to 0.37 eV, or 14 to 27% of the species' change to the vacuum level. A line also depends on its structure: bonds 0.02 Å shorter moved one molecule's Hf 4f by 0.22 eV.", "substrate": {"about": "Its own lines are of a hole on one atom near the clean slab's middle, which is only 5 Å under its outermost atoms, moved by their initial-state shifts to the mean of that element's atoms there.", "binding_energy_eV": {"In 3d5/2": {"r²SCAN": 450.38, "HSE06": 450.5, "PBEsol": 450.19}, "Ga 2p3/2": {"r²SCAN": 1123.01, "HSE06": 1123.15, "PBEsol": 1122.76}, "Zn 2p3/2": {"r²SCAN": 1027.16, "HSE06": 1027.3, "PBEsol": 1027.0}, "O 1s": {"r²SCAN": 536.04, "HSE06": 536.05, "PBEsol": 536.09}}, "standard_deviation_of_those_atoms'_levels_in_r²SCAN_eV": {"In": 0.25, "Ga": 0.2, "Zn": 0.23, "O": 0.27}, "electronic_permittivity_in_the_slab's_middle_in_r²SCAN": 4.2, "change_of_the_vacuum_level_from_the_clean_face's_in_r²SCAN_eV": -0.72}, "lines": [{"line": "Si 2p3/2", "atom": "Si1", "which_is": "Si in C3H9Si, bonded to 3 C, and to O of the surface", "atoms_like_it_with_itself": 1, "bond_lengths_ang": {"C": [1.85, 1.85, 1.86], "surface O": [1.7]}, "height_over_the_clean_face's_outermost_heavy_atom_ang": 0.9, "binding_energy_eV": {"r²SCAN": 106.95, "HSE06": 107.04, "PBEsol": 106.82}, "shifts": [{"from": "free SiMe3Cl's Si bonded to 3 C and Cl", "eV": {"r²SCAN": 0.03, "HSE06": 0.09, "PBEsol": -0.07}, "initial-state_part_in_r²SCAN_eV": 0.92, "final-state_part_in_r²SCAN_eV": -0.89}], "in_r²SCAN": {"bader_charge_without_and_with_the_hole_e": [2.88, 2.15], "species'_gain_of_bader_electrons_with_the_hole": 0.23, "correction_for_the_hole's_images_already_included_eV": 3.01}}, {"line": "Cl 2p3/2", "atom": "Cl2", "which_is": "Cl, bonded to 2 Zn of the surface", "atoms_like_it_with_itself": 1, "bond_lengths_ang": {"surface Zn": [2.29, 2.44]}, "height_over_the_clean_face's_outermost_heavy_atom_ang": 0.4, "binding_energy_eV": {"r²SCAN": 204.67, "HSE06": 204.7, "PBEsol": 204.64}, "shifts": [{"from": "free SiMe3Cl's Cl bonded to Si", "eV": {"r²SCAN": -0.65, "HSE06": -0.6, "PBEsol": -0.68}, "initial-state_part_in_r²SCAN_eV": 0.91, "final-state_part_in_r²SCAN_eV": -1.56}], "in_r²SCAN": {"bader_charge_without_and_with_the_hole_e": [-0.64, 0.06], "species'_gain_of_bader_electrons_with_the_hole": 0.28, "correction_for_the_hole's_images_already_included_eV": 2.8}}, {"line": "C 1s", "atom": "C3", "which_is": "C in C3H9Si, bonded to 3 H and Si", "atoms_like_it_with_itself": 3, "bond_lengths_ang": {"H": [1.09, 1.09, 1.09], "Si": [1.85]}, "height_over_the_clean_face's_outermost_heavy_atom_ang": 2.4, "binding_energy_eV": {"r²SCAN": 290.22, "HSE06": 290.3, "PBEsol": 290.19}, "shifts": [{"from": "free SiMe3Cl's C bonded to 3 H and Si", "eV": {"r²SCAN": 0.08, "HSE06": 0.14, "PBEsol": 0.0}, "initial-state_part_in_r²SCAN_eV": 0.89, "final-state_part_in_r²SCAN_eV": -0.81}], "in_r²SCAN": {"bader_charge_without_and_with_the_hole_e": [-0.77, -1.42], "species'_gain_of_bader_electrons_with_the_hole": 0.11, "range_of_the_like_atoms'_initial-state_shifts_from_this_one_eV": [-0.1, 0.11], "correction_for_the_hole's_images_already_included_eV": 3.24}}, {"line": "Zn 2p3/2", "atom": "Zn4", "which_is": "surface Zn bonded to 3 O, and to Cl of the species", "atoms_like_it_with_itself": 2, "bond_lengths_ang": {"O": [1.9, 2.0, 2.04], "species Cl": [2.29]}, "height_over_the_clean_face's_outermost_heavy_atom_ang": -1.5, "binding_energy_eV": {"r²SCAN": 1027.47, "HSE06": 1027.6, "PBEsol": 1027.33}, "shifts": [{"from": "the substrate's own line", "eV": {"r²SCAN": 0.31, "HSE06": 0.3, "PBEsol": 0.33}, "initial-state_part_in_r²SCAN_eV": 0.18, "final-state_part_in_r²SCAN_eV": 0.13}], "in_r²SCAN": {"bader_charge_without_and_with_the_hole_e": [1.28, 1.86], "range_of_the_like_atoms'_initial-state_shifts_from_this_one_eV": [0.0, 0.13], "correction_for_the_hole's_images_already_included_eV": 2.64}}, {"line": "O 1s", "atom": "O5", "which_is": "surface O bonded to 2 Ga, and to Si of the species", "atoms_like_it_with_itself": 1, "bond_lengths_ang": {"Ga": [1.92, 1.94], "species Si": [1.7]}, "height_over_the_clean_face's_outermost_heavy_atom_ang": -0.4, "binding_energy_eV": {"r²SCAN": 538.01, "HSE06": 538.05, "PBEsol": 537.96}, "shifts": [{"from": "the substrate's own line", "eV": {"r²SCAN": 1.97, "HSE06": 2.01, "PBEsol": 1.88}, "initial-state_part_in_r²SCAN_eV": 1.37, "final-state_part_in_r²SCAN_eV": 0.6}], "in_r²SCAN": {"bader_charge_without_and_with_the_hole_e": [-1.44, -0.87], "correction_for_the_hole's_images_already_included_eV": 2.79}}], "agreement_of_the_functionals": {"shifts_whose_sign_they_agree_on": 3, "shifts_whose_sign_they_disagree_on": 0, "other_shifts_within_0.1_eV_of_zero_in_one_or_more": 2, "their_mean_span": "0.11 eV, or 18% of the shifts' mean size"}, "clean_face's_top_atoms'_binding_energies_in_r²SCAN_eV": ["Zn bonded to 3 O, 3.0 Å deep: 1027.48", "Zn bonded to 3 O, 1.9 Å deep: 1028.13", "O bonded to Ga and In, 0.0 Å deep: 535.19", "O bonded to 2 Ga and Zn, 3.1 Å deep: 536.43", "O bonded to Zn and 2 Ga, 0.9 Å deep: 537.14", "O bonded to Ga, Zn and In, 2.0 Å deep: 536.06", "O bonded to Ga, Zn and In, 2.1 Å deep: 536.50", "O bonded to 3 Ga, 2.8 Å deep: 535.98", "O bonded to 3 Ga, 1.5 Å deep: 537.15", "O bonded to 2 Ga, 0.4 Å deep: 535.70"], "structure": {"about": "In Å, with z along the outward normal. The atoms with lines are numbered, and the rest of the species and the slab's nearest atoms follow.", "cell_ang": [[10.829, 0.0, 0.0], [0.318, 10.751, 0.0], [0.0, 0.0, 25.0]], "atoms": ["Si1 0.00 0.00 0.00", "Cl2 4.06 2.35 -0.49", "C3 1.02 -0.10 1.54", "Zn4 3.21 3.32 -2.39", "O5 1.09 0.24 -1.29", "C -1.09 1.50 -0.07", "H -1.74 1.55 0.81", "H -0.51 2.43 -0.08", "H -1.77 1.49 -0.93", "H 0.39 -0.25 2.42", "H 1.72 -0.94 1.50", "H 1.60 0.81 1.69", "C -0.92 -1.56 -0.38", "H -0.26 -2.43 -0.44", "H -1.67 -1.80 0.38", "H -1.45 -1.49 -1.34", "O 3.47 5.14 -2.85", "Ga 2.42 -0.78 -2.21", "Ga 0.78 1.43 -2.79", "O 1.29 3.14 -2.93", "O 4.46 2.08 -3.43", "Zn 5.26 0.85 -2.00", "O 7.08 1.21 -2.44", "O 2.06 0.31 -3.62", "O -2.03 6.52 -1.77", "Zn 8.40 0.93 -3.81", "O -0.50 0.83 -3.95", "In 4.73 5.21 -4.59", "O 4.19 -0.69 -1.72", "Ga 3.98 1.73 -5.16", "Zn 6.45 2.84 -3.21", "O 2.63 -2.61 -2.36", "O 4.03 3.52 -5.71", "Ga -1.23 6.48 -3.36", "Ga 2.37 6.58 -3.18", "O 6.31 4.70 -3.23"]}, "run_times": ["the ground state of a slab in VASP, in PBEsol and then r²SCAN and then HSE06, with its answer to a field (107 atoms): 2,345 s on 16 vCPUs (AMD EPYC).", "a core hole of a slab in VASP, in PBEsol and then r²SCAN and then HSE06, 5 runs (107 atoms): 749 to 1,422 s each on 16 vCPUs (AMD EPYC, Intel Xeon)."]}